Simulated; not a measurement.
{"formula": "Sc2InS4", "space_group": "Fd-3m", "property": "shifts of the vibrations at Γ with pressure", "method": {"name": "harmonic modes at Γ, from force constants by perturbation theory in r²SCAN, in cells with 2% less and more volume, with the shape and atoms relaxed", "program": "The DFT code, with our own scripts for the modes and their slopes", "known_error": "In our only test on a metal, Sb, the slope was nearly twice the measured one, while in 14 insulators without moments, half of 62 measured slopes, all under 10 cm⁻¹ per GPa, were met within 0.4."}, "notes": ["A Grüneisen parameter is −d ln ν/d ln V, and a slope is that times the frequency over the bulk modulus, both at zero pressure and 0 K.", "In our tests, two codes' Grüneisen parameters differed by up to 0.15 for lines above 170 cm⁻¹, and mostly by up to 0.4 for those from 90 to 150, and none under 90 was compared. For a line near 90 cm⁻¹ that pressure softens fast, they were −5.9 and −4.4.", "In our tests on 20 non-magnetic metals in r²SCAN, 1.5 times the k-points along each axis changed the highest line's Grüneisen parameter by 3% or less in 18, and by 10 and 14% in the other two.", "The k-points can move a metal's low modes far: in our tests a denser mesh raised one by half in one metal, and made a large imaginary one real in another."], "caution": "Some of these results are doubtful; see the notes after them.", "values": {"highest_mode_slope_cm-1_per_GPa": 11.2, "highest_mode_gruneisen_parameter": 1.97, "least_gruneisen_parameter_of_modes_from_50_cm-1": 0.2, "modes": [{"frequency_cm-1": 88, "symmetry": "T1u", "allowed_in": "infrared", "gruneisen_parameter": 0.2, "slope_cm-1_per_GPa": 0.3, "kinetic_energy_and_motion": "In 40%, S 32%, Sc 29%"}, {"frequency_cm-1": 95, "symmetry": "T2g", "allowed_in": "Raman", "gruneisen_parameter": 1.4, "slope_cm-1_per_GPa": 2.4, "kinetic_energy_and_motion": "In 88%"}, {"frequency_cm-1": 113, "symmetry": "T2u", "allowed_in": "neither Raman nor infrared", "gruneisen_parameter": 0.3, "slope_cm-1_per_GPa": 0.7, "kinetic_energy_and_motion": "Sc 57%, S 43%"}, {"frequency_cm-1": 144, "symmetry": "A2u", "allowed_in": "neither Raman nor infrared", "gruneisen_parameter": 1.9, "slope_cm-1_per_GPa": 4.9, "kinetic_energy_and_motion": "Sc 96%; stretches Sc–S"}, {"frequency_cm-1": 156, "symmetry": "Eu", "allowed_in": "neither Raman nor infrared", "gruneisen_parameter": 0.6, "slope_cm-1_per_GPa": 1.7, "kinetic_energy_and_motion": "Sc 82%, S 18%"}, {"frequency_cm-1": 203, "symmetry": "T1g", "allowed_in": "neither Raman nor infrared", "gruneisen_parameter": 1.26, "slope_cm-1_per_GPa": 4.4, "kinetic_energy_and_motion": "S 100%"}, {"frequency_cm-1": 206, "symmetry": "Eg", "allowed_in": "Raman", "gruneisen_parameter": 1.02, "slope_cm-1_per_GPa": 3.7, "kinetic_energy_and_motion": "S 100%"}, {"frequency_cm-1": 237, "symmetry": "T1u", "allowed_in": "infrared", "gruneisen_parameter": 1.64, "slope_cm-1_per_GPa": 6.8, "kinetic_energy_and_motion": "Sc 55%, In 23%, S 22%"}, {"frequency_cm-1": 242, "symmetry": "T2u", "allowed_in": "neither Raman nor infrared", "gruneisen_parameter": 2.1, "slope_cm-1_per_GPa": 8.8, "kinetic_energy_and_motion": "S 57%, Sc 43%; stretches Sc–S"}, {"frequency_cm-1": 248, "symmetry": "T1u", "allowed_in": "infrared", "gruneisen_parameter": 2.28, "slope_cm-1_per_GPa": 9.8, "kinetic_energy_and_motion": "Sc 50%, S 49%; stretches Sc–S"}, {"frequency_cm-1": 254, "symmetry": "Eu", "allowed_in": "neither Raman nor infrared", "gruneisen_parameter": 1.75, "slope_cm-1_per_GPa": 7.7, "kinetic_energy_and_motion": "S 82%, Sc 18%; stretches Sc–S"}, {"frequency_cm-1": 259, "symmetry": "A2u", "allowed_in": "neither Raman nor infrared", "gruneisen_parameter": 2.96, "slope_cm-1_per_GPa": 13.3, "kinetic_energy_and_motion": "S 96%; stretches In–S"}, {"frequency_cm-1": 260, "symmetry": "T2g", "allowed_in": "Raman", "gruneisen_parameter": 1.04, "slope_cm-1_per_GPa": 4.7, "kinetic_energy_and_motion": "S 96%"}, {"frequency_cm-1": 292, "symmetry": "A1g", "allowed_in": "Raman", "gruneisen_parameter": 2.04, "slope_cm-1_per_GPa": 10.3, "kinetic_energy_and_motion": "S 100%; stretches In–S and Sc–S"}, {"frequency_cm-1": 307, "symmetry": "T2g", "allowed_in": "Raman", "gruneisen_parameter": 2.18, "slope_cm-1_per_GPa": 11.6, "kinetic_energy_and_motion": "S 92%; stretches In–S"}, {"frequency_cm-1": 328, "symmetry": "T1u", "allowed_in": "infrared", "gruneisen_parameter": 1.97, "slope_cm-1_per_GPa": 11.2, "kinetic_energy_and_motion": "S 59%, Sc 40%; stretches Sc–S"}], "bulk_modulus_GPa": 58}, "structure": {"origin_choice": 2, "cell": {"a": 10.817}, "sites": [["Sc", "16c", 0, 0, 0], ["In", "8b", 0.375, 0.375, 0.375], ["S", "32e", 0.2396, 0.2396, 0.2396]], "relaxed_in": "r²SCAN", "starting_structure": "a calculated one from the Alexandria database"}, "ground_state": {"method": "r²SCAN", "program": "dft", "energy_above_hull_meV_per_atom": 59, "magnetic_order": "none"}, "notes_on_the_results": {"notes": ["In frozen waves, with the same functional and other k-points, the mode nearest to the one at 144 cm⁻¹ lies at 156, so that frequency is doubtful.", "If it's really a metal, free electrons largely hide the infrared lines.", "A separate calculation of its harmonic spectrum, by frozen waves, found no imaginary mode at its own wavevectors."]}, "run_times": {"this_property": ["r²SCAN relaxation in a fixed cell, 3 runs (14 atoms, 7×7×7 k-mesh, 3 steps): 8 to 13 s each on 16 vCPUs (Intel Xeon), summing to 31 s.", "r²SCAN DFPT Γ-point phonons with their ground state, 3 runs (14 atoms, 7×7×7 k-mesh): 5.4 to 10 min each on 16 vCPUs (Intel Xeon), summing to 23 min.", "Together these used 6.4 vCPU-hours."]}}